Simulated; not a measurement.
{"formula": "ScCu2Au", "space_group": "I4/mmm", "property": "orbital make-up of the electronic states", "method": {"name": "r²SCAN, with Löwdin's projections of the states", "program": "our DFT code", "known_error": "In our tests on 61 crystals, our DFT code and VASP agreed within 0.05 eV on a centre and 1 point on a share nine times in ten, but another choice of orbitals often changes a share by 10 to 60% of itself, and typically moves a centre by 0.1 eV, or by 0.3 for an early metal's d and 0.7 for a metal's p."}, "notes": ["Our DFT code projects the states on free atoms' orbitals, made orthogonal by Löwdin's method, and our own script averages over energy, so counts and shares are approximate.", "A shell's centre is the mean energy of the middle 80% of its filled states, over all its element's atoms, and its marks are the means around their 10% and 90% points. Its count includes its share of the bonds, so a formally empty shell has one too.", "Energies are from the Fermi level, and states are counted down to −12 eV, or −17 for Sc 3d. A shell may have gaps between its marks, so its centre is a mean and needn't be a level. Weight in a distant band can pull a mark far out, and the centre too.", "Densities of states are of both spins, and are converged to about 5%, except beside narrow peaks and in dips. Those at the Fermi level are averaged over about 0.1 eV, so beside a steep edge they take in its tail.", "The d shell of Sc is wide enough to take in part of the neighbours' states, so its weight in the filled states and at the Fermi level can be too high.", "These states are calculated without spin–orbit coupling, which would split Au 5d."], "caution": "Some of these results are doubtful; see the notes after them.", "values": {"filled_shells": {"Sc 3d": {"electrons_per_atom": 2.0, "centre_eV": -2.66, "lower_mark_eV": -6.0, "upper_mark_eV": -0.3}, "Cu 3d": {"electrons_per_atom": 9.7, "centre_eV": -3.06, "lower_mark_eV": -4.3, "upper_mark_eV": -2.4}, "Au 5d": {"electrons_per_atom": 9.6, "centre_eV": -5.41, "lower_mark_eV": -6.2, "upper_mark_eV": -3.2}}, "states_at_the_fermi_level_per_eV_per_atom": 0.36, "mean_states_per_eV_per_atom_in_ranges_from_the_fermi_level": {"−1.5 to 0 eV": 0.39, "−0.3 to 0 eV": 0.39, "0 to 0.3 eV": 0.36, "0 to 1.5 eV": 0.43}, "shares_at_the_fermi_level_percent": {"Sc 3d": 44, "Cu 3d": 10, "Au 5d": 5, "the rest": 41}, "states_at_the_fermi_level_per_eV_per_atom_of_its_element": {"Sc 3d": 0.64, "Cu 3d": 0.07, "Au 5d": 0.072}}, "structure": {"cell": {"a": 4.013, "c": 7.505}, "sites": [["Sc", "2a", 0, 0, 0], ["Cu", "4d", 0, 0.5, 0.25], ["Au", "2b", 0, 0, 0.5]], "relaxed_in": "r²SCAN", "starting_structure": "a calculated one from the Alexandria database"}, "ground_state": {"method": "r²SCAN", "program": "our DFT code", "energy_above_hull_meV_per_atom": 85, "magnetic_order": "none"}, "notes_on_the_results": {"notes": ["Within 1.5 eV of the Fermi level the density of states, per eV and atom and averaged over about 0.1 eV, is highest (0.59) at +0.75 eV. Within 1.5 eV of the Fermi level it is lowest (0.27) at −1.45 eV.", "The rest of the states lies in shells that aren't named, such as most elements' outer s, or in no orbital, as between the atoms. At the Fermi level it is so large that the named shells are a poor description. Most metals' empty p shells aren't projected on, so their neighbours' counts and shares take in part of that weight."]}, "run_times": {"this_property": ["Our DFT code, r²SCAN single point with density of states (4 atoms, 10×10×10 k-mesh, 19×19×19 k-mesh for the density of states): 28 s on 4 vCPUs (Intel Xeon)."]}}